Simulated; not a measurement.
{"formula": "LiAgGaF5", "space_group": "C2/c", "property": "refractive index and optical absorption", "method": {"name": "r²SCAN by independent particles, moved to HSE06's gap, without excitons, local fields, phonons or spin–orbit coupling", "program": "dft", "known_error": "In our tests on 54 crystals with direct gaps over 1.2 eV, it missed the refractive index measured below the gap by 3% on average, while Abbe numbers were about a quarter too high, and absorption near the edge was often only half the measured."}, "notes": ["The onsets rest on HSE06's gap, which is too narrow in such halides, and leave out excitons, which lower a real edge and so take back part of that error. In our tests on five, that gap lay from 1.5 eV under the measured edge of absorption to 0.3 above it.", "The remaining notes are on the crystal's structure and ground state.", "r²SCAN puts Cu's and Ag's filled d levels too high, so such a compound's gap is typically 1 to 2 eV too narrow, and can close."], "caution": "Some of these results are doubtful; see the notes after them.", "values": {"refractive_index_at_long_wavelengths": 1.49, "electronic_permittivity": 2.21, "refractive_index_at_589_nm": 1.5, "birefringence_at_long_wavelengths": 0.006, "birefringence_at_589_nm": 0.006, "abbe_number": 78, "onset_of_direct_absorption_at_1_per_μm_eV": 5.86, "onset_above_band_gap_eV": 1.22, "onset_of_direct_absorption_at_10_per_μm_eV": 7.95, "direct_absorption_at_589_nm_per_μm": 0, "efficiency_of_an_ideal_solar_cell_0.5_μm_thick_by_direct_absorption_percent": 0.0}, "structure": {"cell": {"a": 6.574, "b": 9.115, "c": 7.3, "beta": 112.83}, "sites": [["Li", "4e", 0, 0.3121, 0.25], ["Ag", "4e", 0, 0.6597, 0.25], ["Ga", "4a", 0, 0, 0], ["F", "4e", 0, 0.9337, 0.25], ["F", "8f", 0.1, 0.1886, 0.1013], ["F", "8f", 0.207, 0.4386, 0.4228]], "relaxed_in": "r²SCAN", "starting_structure": "a calculated one from the Alexandria database"}, "ground_state": {"method": "r²SCAN", "program": "dft", "energy_above_hull_meV_per_atom": 7, "magnetic_order": "none"}, "notes_on_the_results": {"notes": ["Every transition is moved up by 1.57 eV, which makes the least direct gap 4.64 eV, as in HSE06. That is also its band gap.", "The transition across r²SCAN's least direct gap, at Γ, is forbidden or nearly so: its Kane energy 2|p|²/m is under 0.01 eV. The first transition at that point whose mean Kane energy is 1 eV or more lies 2.95 eV higher.", "Direct absorption that is under 1 per μm, but can still matter in a thick piece, begins at the least direct gap of 4.64 eV.", "Some polarisation reaches 1 per μm at 5.69 eV, and at 6.28 eV all of them do, a spread of 0.58 eV. The first polarisation lies along b and the last nearly perpendicular to the bc plane, 90° apart.", "Up to 12 eV, the mean ε₂, smoothed by 0.1 eV, has a peak of 1.6 at 11.1 eV.", "Spin–orbit coupling, which is left out, narrows the least direct gap by 0.10 eV, and may move the onsets by as much."]}, "run_times": {"this_property": ["HSE06 single point with band energies (16 atoms, 30 k-points, bands at 4 k-points): 25 s on 16 vCPUs (Intel Xeon).", "r²SCAN single point with independent-particle optics (16 atoms, 100 k-points, 116 bands, k·p interpolation between the k-points): 79 s on 4 vCPUs (Intel Xeon).", "r²SCAN single point with independent-particle optics (16 atoms, 100 k-points, 1 k-point for the optics, 25 empty bands): 28 s on 4 vCPUs (Intel Xeon).", "Together these used 14 vCPU-minutes."]}}